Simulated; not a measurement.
{"property": "XPS core-level shifts at a defect", "host": "wurtzite ZnO", "formula": "ZnO", "space_group": "P6_3mc", "defect": "Sc on a site of Zn", "symbol": "Sc_Zn(+1)", "charge": 1, "series": ["Core-level shifts of the host's atoms around a guest on a site of Zn in wurtzite ZnO"], "method": "Every value is calculated by DFT, and not measured, in the plane-wave PAW program VASP 6.6.1. The cell has 140 sites, on a lattice from r²SCAN in our DFT code, with one mean-value k-point, a cutoff of 410 eV, a finer grid for the density than usual and the PAW files O, Sc_sv and Zn. The start is the lowest state of this charge in an earlier search of many sites, shapes and spins, in r²SCAN and HSE06. Its relaxation is in the meta-GGA r²SCAN, as a closed shell. That state's bonds, charges and core levels are used to choose at most three atoms, within 5.5 Å of the defect. On that structure, r²SCAN, the screened hybrid HSE06 and the GGA PBEsol give each one's binding energy as the difference of two total energies (ΔSCF), without and with a whole core hole. Its electron leaves the cell, the valence electrons relax, and the atoms and the other core electrons are held. The hole has no spin, and there is no spin–orbit coupling. Such an energy holds a constant of the PAW file, so only its shift is given, from a reference in the same supercell. Our own code aligns each cell with the perfect one by its far atoms' core levels, and takes out the potential of a charged defect's images, as Kumagai and Oba's point charges (Phys. Rev. B 89, 195205) in the crystal's calculated static permittivity. Bader charges are from critic2, with the smooth valence density summed in the whole density's basins, so they can differ from all-electron ones. The warm-ups start from neutral atoms' density, which in a charged cell draws a harmless warning from VASP's mixer (BRMIX).", "definitions": "A positive shift is to a higher binding energy. It's that between two peaks of one sample, with one Fermi level, in the limit of few defects. A defect that moves the Fermi level also moves all the peaks together, which isn't counted. A charged defect's own potential is counted, with no screening by free carriers or by a nearby defect of the other sign. The initial-state part is from the Kohn–Sham core level in the ground state, and the screening part is the rest, which is negative where the electrons screen the hole better than at the reference. The final state is the one that an SCF with a closed shell reached, and there are no satellites, widths or intensities. Few atoms lie beside a dilute defect, so a shift doesn't show that its peak could be seen. A small v is a vacancy.", "lab_check": "This method missed its lab check, whose mark was a mean miss of 25%. On 36 shifts of a host's atom with one or two known bonds changed, r²SCAN's mean miss was 0.63 eV, or 56% of the measured shifts' mean size (59% in HSE06 and 52% in PBEsol). Of the 34 that were measured at 0.3 eV or more, it gave 33 the right sign and 1 almost no shift, but it gave the smaller shift of Si–H in silicon the wrong sign. All are lines of O, C, Si, Ge or As, so no metal's line was checked, and none was measured at a lone defect in a bulk crystal. They are of the same bond at a surface, at an interface or in a film, where its strain, screening and charge differ. Our shift was too large in 13 of the 14 where our defect was charged (mostly O–H), and too small in 15 of the 22 where it was neutral. On 6 shifts between two forms of a guest, mostly in heavily doped or implanted samples, r²SCAN's mean miss was 2.55 eV (89%), with every sign right. Most of that miss is from two shifts in SiO₂ between forms of opposite charge, which it made about 2.5 times too large.", "known_error": "In our tests in r²SCAN, a cell about twice as large moved 35 shifts at 16 charged defects by a mean 0.02 eV (1.5% of their mean size) and at most 0.08, and 12 shifts at 6 neutral ones by a mean 0.04 eV (6%) and at most 0.15, at a deep defect in silicon. A cutoff of 600 eV with harder PAW files for the light elements moved 20 shifts by a mean 0.01 eV (0.7%). Like atoms' core levels in the perfect cells differ by up to 0.04 eV, and mostly by under 0.01, so a shift of under 0.1 eV means little. Searching 47 defects again, with three times the random moves, found a state that was over 0.1 eV lower at 5 of their 154 stable charges (3%), all in oxides.", "notes": ["Sc's own line isn't given, as this defect is the reference for Sc's other forms in this crystal."], "lines": [{"line": "O 1s", "atom": "O5", "which": "the O whose bonds the defect changes most, or one of several such, which is on or near a site of its own, 2.0 Å from the nearest part of the defect", "neighbours_in_r²SCAN": "1 Sc at 2.00 Å and 3 Zn at 2.02 Å", "Bader_charge_in_r²SCAN_e": -1.3, "against": "the line of O in the perfect crystal", "shift_eV": {"r²SCAN": 0.69, "HSE06": 0.75, "PBEsol": 0.63}, "agreement_between_methods": "The three methods agree on the sign. They span 0.12 eV, or 17% of their mean size.", "parts_in_r²SCAN_eV": {"initial_state": 0.67, "screening": 0.02}, "alignment_and_images_included_in_r²SCAN_eV": 0.41, "reference_sites_in_r²SCAN": [{"neighbours": "4 Zn at 1.97 to 1.98 Å", "Bader_charge_e": -1.27}]}, {"line": "Zn 2p", "atom": "Zn9", "which": "of the Zn at and around the defect, the one with the largest initial-state shift, which is on or near a site of its own, 3.2 Å from the nearest part of the defect", "neighbours_in_r²SCAN": "4 O at 1.95 to 2.02 Å", "Bader_charge_in_r²SCAN_e": 1.27, "against": "the line of Zn in the perfect crystal", "shift_eV": {"r²SCAN": 0.52, "HSE06": 0.54, "PBEsol": 0.5}, "agreement_between_methods": "The three methods agree on the sign. They span 0.04 eV, or 8% of their mean size.", "parts_in_r²SCAN_eV": {"initial_state": 0.55, "screening": -0.03}, "alignment_and_images_included_in_r²SCAN_eV": 0.4, "reference_sites_in_r²SCAN": [{"neighbours": "4 O at 1.97 to 1.98 Å", "Bader_charge_e": 1.27}]}], "structure_in_r²SCAN": {"shape": "One Sc lies on a 4-fold site of Zn, with 4 O at 1.99 to 2.00 Å.", "largest_force_eV_per_Å": 0.02, "triplet_above_the_closed_shell_at_this_structure_and_k_point_eV": 2.08, "nearest_and_most_shifted_atoms": {"columns": "atom, x, y and z (Å from the defect's middle), Bader charge (e), and initial-state shift (eV; O 1s and Zn 2p) from its own site in the perfect crystal, or for one of the defect's own atoms from its reference", "rows": ["Sc1 0.000 0.000 0.000 +2.00 –", "O2 1.646 0.952 -0.589 -1.30 +0.64", "O3 -0.001 -1.901 -0.589 -1.30 +0.64", "O4 -1.646 0.952 -0.588 -1.31 +0.64", "O5 -0.001 0.001 2.000 -1.30 +0.67", "O6 0.000 0.003 -3.111 -1.29 +0.53", "Zn7 1.657 0.958 -2.610 +1.27 +0.54", "Zn8 -1.659 0.958 -2.609 +1.27 +0.54", "Zn9 -0.001 -1.911 -2.613 +1.27 +0.55", "Zn10 -0.001 -1.896 2.679 +1.27 +0.53", "Zn11 1.641 0.951 2.684 +1.27 +0.53", "Zn12 -1.642 0.951 2.684 +1.27 +0.54", "Zn13 1.639 2.856 0.050 +1.27 +0.53", "Zn14 -3.293 -0.006 0.051 +1.27 +0.54", "Zn15 1.650 -2.850 0.047 +1.27 +0.53", "Zn16 3.293 -0.005 0.050 +1.27 +0.53"]}, "primitive_cell_Å": ["3.2354 0.0000 0.0000", "-1.6177 2.8020 0.0000", "0.0000 0.0000 5.2115"], "supercell_matrix": [[2, 4, -1], [1, -3, -1], [-4, -3, -1]], "nearest_image_Å": 12.4}, "run_times": ["r²SCAN relaxation in VASP, with core levels and a triplet's single point (140 atoms): 791 s on 16 vCPUs (AMD EPYC).", "r²SCAN relaxation of the perfect cell in VASP, with core levels (140 atoms): 606 s on 16 vCPUs (AMD EPYC).", "r²SCAN single point in VASP, and its Bader charges in critic2, 2 runs (140 atoms): 394 to 525 s each on 16 vCPUs (AMD EPYC).", "r²SCAN single points without a core hole and with each, in VASP, from a semilocal warm-up, 3 runs (140 atoms): 648 to 992 s each on 16 vCPUs (AMD EPYC).", "HSE06 single point without a core hole, in VASP, from a semilocal warm-up, 2 runs (140 atoms): 999 to 1,490 s each on 16 vCPUs (AMD EPYC, Intel Xeon).", "HSE06 single point with a core hole, in VASP, from a semilocal warm-up, 4 runs (140 atoms): 1,057 to 2,037 s each on 16 vCPUs (AMD EPYC, Intel Xeon).", "PBEsol single points without a core hole and with each, in VASP, from a semilocal warm-up, 3 runs (140 atoms): 512 to 1,081 s each on 16 vCPUs (AMD EPYC).", "PBEsol single point without a core hole, in VASP, from a semilocal warm-up (140 atoms): 241 s on 16 vCPUs (AMD EPYC)."]}